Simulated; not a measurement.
{"formula": "Pr2TeS2", "space_group": "P-3m1", "property": "electric field gradients and quadrupole couplings", "method": {"name": "r²SCAN+rVV10", "program": "our DFT code", "known_error": "In our tests on 74 crystals, 83 quadrupole couplings of various elements lay typically 10% from the measured ones, and within 25% four times in five, though small ones can be far off."}, "notes": ["The gradients are for atoms at rest. Vzz is the tensor's principal value of largest size. A coupling is the size of eQVzz/h, for the isotope's tabulated quadrupole moment Q (Stone, IAEA, INDC(NDS)-0833, 2021).", "Spin–orbit coupling is left out, which can move the gradients at and beside Te. In our tests it moved some heavy elements' by next to nothing, and Bi's in Bi₂Se₃ by over half.", "Any hyperfine field from the 4f moments of Pr is left out.", "The remaining notes are on the crystal's structure and ground state.", "Pr is calculated as trivalent, with its 4f electrons held in the core, so their moment and levels are left out. Its PAW file is pslibrary's, regenerated with an added f projector that was set by agreement with VASP.", "The gap in r²SCAN+rVV10 is typically 20 to 30% too narrow, by our tests.", "The ground state's values with spin–orbit coupling are our DFT code's without it, plus the changes that VASP finds in r²SCAN, since our DFT code can't add it with our PAW files that hold 4f electrons in the core."], "values": {"sites": {"Pr": {"Vzz_1e21_V_per_m2": null}, "Te": {"Vzz_1e21_V_per_m2": -2.74, "asymmetry": 0.0}, "S": {"Vzz_1e21_V_per_m2": -0.83, "asymmetry": 0.0, "Vzz_axis": "along c (towards a neighbouring Pr)", "isotope": "33S", "quadrupole_coupling_size_MHz": 1.4, "highest_NQR_line_MHz": 0.7}}}, "structure": {"cell": {"a": 4.671, "c": 7.784}, "sites": [["Pr", "2d", "1/3", "2/3", 0.2658], ["Te", "1a", 0, 0, 0], ["S", "2d", "1/3", "2/3", 0.6356]], "relaxed_in": "r²SCAN+rVV10", "starting_structure": "a calculated one, made by putting other elements into a structure from the Materials Project or the Crystallography Open Database and relaxing it with the learned potential PET-OMat"}, "ground_state": {"method": "r²SCAN+rVV10", "program": "our DFT code", "energy_above_hull_meV_per_atom": 0, "magnetic_order_without_4f_moments": "none"}, "notes_on_the_results": {"notes": ["In 10²¹ V/m², Vzz comes out as +3.63 (asymmetry 0.00) at Pr. That isn't given as a value, since the 4f electrons are frozen as a round shell, which leaves out their own gradient.", "By Löwdin's projections, S's p orbital along the axis of Vzz holds 1.61 electrons, and the two across it 1.59 each on average. These counts move charge from anions to cations, so they compare only between sites with like neighbours, and to about 0.03 electron. In our tests an imbalance of under 0.2 electron followed the gradient poorly."]}, "run_times": {"this_property": ["Our DFT code, r²SCAN+rVV10 single point with electric field gradients (5 atoms, 320 k-points): 10 s on 4 vCPUs (Intel Xeon).", "Our DFT code, r²SCAN+rVV10 single point (5 atoms, 320 k-points): 11 s on 4 vCPUs (Intel Xeon).", "Together these used 84 vCPU-seconds."]}}